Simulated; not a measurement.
{"formula": "AuOF", "space_group": "R-3", "property": "point defect", "of": {"defect": "Au vacancy"}, "method": {"name": "r²SCAN supercell at one k-point, searched from several starting structures in PBEsol, corrected for its size, and set against HSE06's band edges", "program": "VASP 6.6.1, with our DFT code for the band edges and the permittivity, and pydefect 0.10.1 for the correction"}, "notes": ["Charges from +1 to −3 were calculated, in a supercell of 72 atoms whose images lie 11.3 Å apart. There, at one mean-value k-point, away from Γ, VASP relaxed 40 defect structures with PBEsol, and then, with r²SCAN, the best at each charge that the defect held. A relaxation stops, often at its first step in the second functional, once it is predicted to gain under 4 meV more in the first or 8 meV in the second, and that gain is counted. One that runs out of steps may have up to 50 meV left. The size correction (after Kumagai and Oba) uses a static permittivity of 4.9 to 5.1 by axis.", "The band edges are HSE06's, by our DFT code, 3.2 eV apart. Aligned by the mean electrostatic potential, HSE06's valence-band top lies 0.87 eV below r²SCAN's, and its conduction-band bottom 0.53 eV above r²SCAN's, whose gap is 1.83 eV with the supercell's settings. These values leave out spin–orbit coupling, which narrows the ground state's gap by 0.03 eV. Unless it is said below, a deep level stays put while those edges move, so its depth changes by that edge's shift.", "The remaining notes are on the crystal's structure and ground state.", "In our tests on compounds of Rh, Ir, Pd, Pt or Au with oxygen or a halogen, the gap in r²SCAN was typically 30 to 50% narrower than HSE06's, which may itself be too wide."], "caution": "Some of these results are doubtful; see the notes after them.", "structure": {"cell": {"a": 13.35, "c": 6.239}, "sites": [["Au", "18f", 0.0537, 0.4658, 0.1795], ["O", "18f", 0.0054, 0.5837, 0.1201], ["F", "18f", 0.0725, 0.2136, 0.7899]], "relaxed_in": "r²SCAN", "starting_structure": "a guess, made by putting other elements into another crystal's structure, and relaxing or resizing it with learned potentials"}, "values": {"stable_charges": null, "transition_levels": null, "formation_energy_with_fermi_level_at_valence_band_top_eV": null, "formation_energy_with_fermi_level_in_mid_gap_eV": null}, "ground_state": {"method": "r²SCAN", "program": "our DFT code", "energy_above_hull_meV_per_atom": 0, "magnetic_order": "none"}, "notes_on_the_results": {"notes": ["The defect's levels aren't settled, since at a charge of −1 a run didn't finish or didn't settle.", "The study goes on without counting those runs of the defect, so none of the numbers below is settled. As the Fermi level rises through the gap, the defect's charge goes from +1 to −1. (+1/−1) lies 1.90 eV above the valence-band top and 1.33 eV below the conduction-band bottom. It takes more than one electron at once, but there the charge 0 lies 0.07 eV higher, so near that a negative U isn't shown.", "At a charge of −1, one F atom nearby moves 1.9 Å, and then has 1 Au at 1.95 Å, while one other F atom moves 1.1 Å, and two O have formed a bond of 1.38 Å. At a charge of +1, one F atom nearby moves 2.6 Å, into the empty site, and then has 2 Au at 2.02 to 2.05 Å and 1 O at 2.44 Å, and 3 atoms have between them formed 2 O–O bonds of 1.47 Å.", "Formation energy, not settled: 3.28 eV with the Fermi level in mid-gap (1.67 eV at the valence-band top and 2.24 eV at the conduction-band bottom), with a chemical potential, counted from the element at 0 K, of 0.00 eV for Au, in equilibrium with elemental Au and solid Au₃F₈ from the Materials Project. By these energies the crystal can't form from F₂ and O₂ at 1000 K and 1 bar (−1.09 eV for F and −1.10 eV for O), so the growth that needs the least of those gases is taken, whether or not it is the best.", "At a charge of −1 the defect can capture a hole from the valence-band top, which frees 1.83 eV. Its luminescence isn't settled, since its levels aren't, so these numbers are only for information. The atoms then rearrange, by 19.5 amu^½ Å in mass-weighted distance, and give 0.11 eV to phonons, so the emission peaks at 1.71 eV. Of that relaxation, 0.06 eV is the correction for the cell's size, mostly for the ions' polarisation beyond it. The motion and its forces are only those within the cell. An atom moves by 1.5 Å or more, so that distance is too long if a like site lies nearer. They relax too little within the cell for the phonons' energy to be told from noise, but by a classical estimate the band is 0.18 eV wide at half its height at 300 K. As it came, that energy is 82 meV, for a Huang–Rhys factor of 1.4, which is only for information. The two states' parabolas cross 6.4 eV up, which is the classical barrier to capture without light. Any error in HSE06's gap passes into these energies. This capture is at the level (0/−1), 1.83 eV above the valence-band top and 1.40 eV below the conduction-band bottom. That isn't among the levels above, since the state at a charge of 0 misses being stable by 0.07 eV where it comes nearest. In that state, with one unpaired electron and 84% of the atoms' spin on two O and one Au, one F atom nearby moves 1.3 Å towards the site, and then has 1 O at 1.48 Å.", "At a charge of −1 at least one starting structure didn't settle, or rearranged the whole cell, and is left out. At a charge of −1 or above, the vacancy's holes can bond the anions around it in many ways. So further starting structures brought those anions together, or moved one towards the empty site. The most promising new structures, if any, were also relaxed in r²SCAN, and count where it finds them clearly lower. A still lower one isn't ruled out.", "No charge more positive than +1 was calculated, though one was stable low in the gap for most such vacancies that we took further, so a level may be missing. At a charge of +1 it has in effect become F on Au's site beside a vacancy of F. No barrier to that change was calculated, so a plain vacancy may persist, with other levels. Only the nearest neighbours are listed, so longer bonds may be left out."], "on_the_method": {"known_error": "This sort of defect wasn't checked systematically, but donors' levels deeper than 0.1 eV were 0.4 eV from measured ones on average, and anion vacancies' 0.6 eV; formation energies were 0.5 eV off for Schottky and Frenkel pairs, nearly all in halides, and a like calculation of neutral oxygen vacancies was 0.8 eV off."}}, "run_times": {"this_property": ["Our DFT code, r²SCAN single point (18 atoms, 32 k-points): 9 s on 4 vCPUs (AMD EPYC).", "Our DFT code, HSE06 single point with band energies (18 atoms, 32 k-points, bands at 2 k-points): 71 s on 16 vCPUs (AMD EPYC).", "Our DFT code, r²SCAN single point with band energies (18 atoms, 80 k-points, bands at 4 k-points): 12 s on 4 vCPUs (AMD EPYC).", "Our DFT code, r²SCAN DFPT Γ-point phonons, permittivity and Born charges with their ground state (18 atoms, 54 k-points, further k-points of its own for the field's response): 44 s on 16 vCPUs (AMD EPYC).", "pydefect, finite-size charge corrections, 43 runs: 2 to 3 s each on 4 vCPUs, summing to 98 s.", "Its runs, timed or not, include those on the perfect crystal, and any on an element, but not those behind its hull of competing phases."]}}